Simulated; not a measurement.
{"formula": "Ba2MgWO6", "space_group": "Fm-3m", "property": "the electronic and static permittivities, Born charges and optical vibrations at Γ", "method": {"name": "the dielectric response, starting from the crystal as relaxed in PBE+D3", "program": "our DFT code", "run_in": "PBE+D3", "as_run": ["Our DFT code calculated the response to a field and the vibrations at Γ by perturbation theory in PBE+D3, for the relaxed crystal."], "by_quantity": ["birefringence: PBE+D3, of the electrons alone, at long wavelengths; in size", "refractive index: PBE+D3, of the electrons alone, at long wavelengths"], "in_general": "Perturbation theory gives the electronic permittivity and, except in most magnets, the Born charges. Where it can't take the ground state's functional, another stands in. Harmonic vibrations give the ions' part. Against measurements, r²SCAN's electronic permittivity was typically 5% off (HSE06's 2%), at worst 31% high or 66% low, and the top frequency 3%. Across 120 crystals, r²SCAN's static permittivity was typically 4% off below 20, and 21% above. Our DFT code gives the electrons' response and force constants. A repeat uses VASP. Our own scripts take slopes where runs give only forces or Berry phases, impose symmetry and sum rules, find the modes, and apply Gonze and Lee's formulas."}, "notes": ["Our DFT code calculated the response to a field and the vibrations at Γ by perturbation theory in PBE+D3, for the relaxed crystal."], "values": {"electronic_permittivity": 4.54, "static_permittivity": 22.1, "refractive_index": 2.132, "birefringence": 0, "lowest_optical_vibration_at_Γ_in_cm⁻¹": 117, "highest_vibration_at_Γ_without_the_longitudinal_shift_in_cm⁻¹": 795, "highest_vibration_at_Γ_with_the_longitudinal_shift_in_cm⁻¹": 795}, "structure": {"cell": {"a": 8.113}, "sites": [["Ba", "8c", 0.25, 0.25, 0.25], ["Mg", "4a", 0, 0, 0], ["W", "4b", 0.5, 0.5, 0.5], ["O", "24e", 0.261, 0, 0]], "relaxed_in": "PBE+D3", "starting_structure": "a measured one from the Crystallography Open Database"}, "notes_on_the_results": {"notes": ["Electronic permittivity ε∞, with the ions held: 4.54. Well below the gap and above the vibrations, the mean gives a refractive index of 2.132.", "Born charges in e, as means over directions: Ba +2.83, Mg +2.91, W +6.46, O −2.50 (principal values −3.67, −1.92 and −1.92).", "Static permittivity, with the ions free and the cell held: 22.1. Of the 17.6 that the ions add to the mean, 9.63 comes from the vibration at 283 cm⁻¹ (kinetic energy 53% O, 34% Mg and 13% W) and 6.93 from that at 130 cm⁻¹ (52% Ba, 29% W and 18% O). The polar vibrations' mean frequency, weighted by what each adds and taken over inverse squares, is 181 cm⁻¹.", "Optical vibrations at Γ, without the longitudinal shift, in cm⁻¹: 117 (×3), 124 (×3), 130* (×3), 258 (×3), 283* (×3), 322* (×3), 425 (×3), 552 (×2), 586* (×3), 795. Those marked * are infrared-active. The lowest one's kinetic energy is 100% Ba, and the highest one's 100% O. With the field that a long polar wave brings, the polar vibrations reach 692 cm⁻¹ at most, so the highest frequency is still the 795 of one that isn't polar."]}, "run_times": {"this_calculation": ["Our DFT code, PBE+D3 DFPT Γ-point phonons, permittivity and Born charges with their ground state (10 atoms, 5×5×5 k-mesh, 6×6×6 k-mesh for the field's response in a reduced basis): 2.3 min on 4 vCPUs (Intel Xeon)."]}}